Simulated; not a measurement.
{"formula": "Mg2Ir2Al", "space_group": "P4/mbm", "property": "Bader charges", "method": {"name": "r²SCAN, with Bader's analysis of the density", "program": "our DFT code", "known_error": "In our tests on over 100 crystals, our DFT code's and VASP's mean charges of an element differed by 0.01 e in the median, and by about 0.3 e at most, in perchlorates, where our DFT code's match a calculation with all the electrons."}, "notes": ["A Bader charge is not an oxidation state: in a salt it's usually smaller, and in an alloy it also counts how the atoms share the space.", "Our own script averages the atoms' charges, and gives any maximum of the density on a bond between two like atoms of a non-metal or metalloid to those atoms.", "Electrons between the atoms, as in an electride, count as an atom's unless the density has a maximum there.", "The values leave out spin–orbit coupling."], "structure": {"cell": {"a": 6.306, "c": 4.207}, "sites": [["Mg", "4g", 0.1658, 0.6658, 0], ["Ir", "4h", 0.3604, 0.8604, 0.5], ["Al", "2b", 0, 0, 0.5]], "relaxed_in": "r²SCAN", "starting_structure": "a calculated one from the Alexandria database"}, "values": {"mean_charges_e": {"Mg": 1.6, "Ir": -2.56, "Al": 1.93}, "mean_basin_volumes_Å3": {"Mg": 5.9, "Ir": 32.3, "Al": 7.2}}, "ground_state": {"method": "r²SCAN", "program": "our DFT code", "energy_above_hull_meV_per_atom": 84, "magnetic_order": "none"}, "run_times": {"this_property": ["Our DFT code, r²SCAN single point with Bader charges (10 atoms, 512 k-points): 75 s on 4 vCPUs (Intel Xeon)."]}}